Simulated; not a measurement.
{"formula": "Sr2CuO2F2", "space_group": "I4/mmm", "property": "relaxed structure and formation energy", "method": {"name": "r²SCAN", "program": "dft", "known_error": "On oxides and halides in our tests, it missed measured formation enthalpies by 0.07 eV per atom and volumes by 1% on average. Its competing phases and elements may have used any of our builds. Put on one zero, their energies agreed within 0.13 meV per atom in nine of ten, but about one magnetic run in fifty ended in another state."}, "notes": ["A learned potential took the relaxation's first steps, and DFT finished it. No distortion of lower symmetry was looked for, except any that an order of spins or orbitals brings, so the crystal may be unstable against one.", "The hull is built from a list of measured and predicted phases of these elements, in the same method. Most of those were relaxed by a learned potential and then loosely by DFT, which in a few left the potential's cell as it was.", "In our tests the cohesive energies of 22 transition metals missed by 0.4 eV per atom on average, and a compound carries its elements' errors in proportion.", "The formation energy is relative to fcc Sr (ferromagnetic in r²SCAN, unlike the real metal; the moments lower that metal by about 8 meV per Sr atom), fcc Cu, O₂ molecules and F₂ molecules.", "Its gap is called direct or indirect in the zone of the magnetic cell, which is twice as large as the crystal's primitive cell and folds its bands.", "r²SCAN can choose the wrong magnetic order, or give one to a crystal that really has none."], "caution": "Some of these results are doubtful; see the notes after them.", "structure": {"cell": {"a": 3.834, "c": 13.45}, "sites": [["Sr", "4e", 0, 0, 0.3734], ["Cu", "2a", 0, 0, 0], ["O", "4c", 0, 0.5, 0], ["F", "4e", 0, 0, 0.1895]], "relaxed_in": "r²SCAN", "before_relaxation": {"source": "a calculated one from the Open Quantum Materials Database", "space_group": "I4/mmm", "cell": {"a": 3.81, "c": 13.395}, "sites": [["Sr", "4e", 0, 0, 0.3726], ["Cu", "2a", 0, 0, 0], ["O", "4c", 0, 0.5, 0], ["F", "4e", 0, 0, 0.1896]]}}, "values": {"formation_energy_eV_per_atom": -2.875, "energy_above_hull_meV_per_atom": 52, "cohesive_energy_eV_per_atom": 5.01, "band_gap_eV": 0.59, "gap_is_direct": false, "least_direct_gap_eV": 1.4, "density_g_per_cm3": 5.19, "volume_Å3_per_atom": 14.12, "magnetic_order": "antiferromagnetic", "kind_of_order_is_decided_in_this_method": true, "net_moment_μB_per_formula_unit": 0.0, "dimensions_of_bonding": 3, "is_polar": false, "nearest_neighbours_Å": {"Cu–O": 1.92, "Sr–F": 2.47}, "neighbours": {"Sr": "5 F (1 at 2.47 and 4 at 2.84 Å) and 4 O at 2.56 Å", "Cu": "4 O at 1.92 Å and 2 F at 2.55 Å [CuO₄ square]", "O": "2 Cu at 1.92 Å (180° apart) and 4 Sr at 2.56 Å", "F": "5 Sr (1 at 2.47 and 4 at 2.84 Å) and 1 Cu at 2.55 Å"}, "shortest_distances_of_other_pairs_Å": {"Sr–Cu": 3.2, "Sr–Sr": 3.41, "Cu–Cu": 3.83}, "lowest_mixture_of_other_formulas": [{"formula": "SrCuO2", "space_group": "Cmcm", "share_of_atoms": 0.571, "formation_energy_eV_per_atom": -1.941, "structure_is_from": "the Materials Project"}, {"formula": "SrF2", "space_group": "Fm-3m", "share_of_atoms": 0.429, "formation_energy_eV_per_atom": -4.24, "structure_is_from": "the Materials Project"}], "energy_above_that_mixture_meV_per_atom": 52}, "notes_on_the_results": {"notes": ["Through its 4 O and 5 F, Sr shares faces with 5 Sr and 4 Cu, edges with 4 Sr, and corners with 8 Sr and 1 Cu. Through its 4 O and 2 F, Cu shares faces with 8 Sr, and corners with 2 Sr and 4 Cu (Cu–O–Cu 180°).", "Another structure of this formula, one from the Materials Project in space group I4/mmm too but with its atoms arranged differently, lies 29 meV per atom below the crystal. That structure has a formation energy of −2.904 eV per atom and 14.3 Å³ per atom, and is listed with 7 atoms in its primitive cell. On its own mesh of k-points, that structure's gap is 0.3 eV in r²SCAN (a full calculation may find another magnetic order, and a gap that differs by about 1 eV).", "Without a U, the gap in r²SCAN of a compound with moments on an open d shell can be several times too narrow."]}, "run_times": {"relaxation_and_ground_state": ["The learned potential PET-MAD, first guess at the structure, which DFT may not use (7 atoms): 13 s on 4 vCPUs (AMD EPYC).", "r²SCAN single point, 8 runs: from 7 s (7 atoms, 288 k-points, light settings) to 21 s (7 atoms, 972 k-points, spin-polarised) on 4 vCPUs (AMD EPYC), summing to 1.7 min.", "r²SCAN single point, 2 runs (14 atoms, spin-polarised): 8 s (144 k-points, light settings) and 10 s (200 k-points) on 16 vCPUs (AMD EPYC).", "r²SCAN relaxation, 3 runs (spin-polarised): from 9 s (14 atoms, 120 k-points, 4 steps) to 11 s (7 atoms, 400 k-points, 5 steps) on 16 vCPUs (AMD EPYC), summing to 29 s.", "r²SCAN single point with band energies, 2 runs (14 atoms, 200 k-points, spin-polarised): 13 s (bands at 51 k-points) and 20 s (bands at 129 k-points) on 16 vCPUs (AMD EPYC).", "Together these used 29 vCPU-minutes."]}}